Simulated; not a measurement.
{"formula": "CdSiAsP", "space_group": "Cc", "property": "point defect", "of": {"defect": "Al on Si's site"}, "method": {"name": "HSE06 supercell at one k-point, with the atoms held where r²SCAN left them after a search in PBEsol, and corrected for its size", "program": "VASP 6.6.1, with our DFT code for the band gap and the permittivities, and pydefect 0.10.1 for the correction"}, "notes": ["Charges from +1 to −1 were calculated, in a supercell of 48 atoms whose images lie 10.6 Å apart. There, at one mean-value k-point, away from Γ, VASP relaxed ten defect structures with PBEsol, and then, with r²SCAN, the best at each charge that the defect held. A relaxation stops, often at its first step in the second functional, once it is predicted to gain under 4 meV more in the first or 8 meV in the second, and that gain is counted. One that runs out of steps may have up to 50 meV left. The size correction (after Kumagai and Oba) uses a static permittivity of 12.5 to 13.2 by axis.", "Only the nearest neighbours are listed, so longer bonds may be left out.", "A shallow level's depth isn't the hybrid's own, since the model takes its mass and permittivity from the study in r²SCAN.", "The remaining notes are on the crystal's structure and ground state.", "The gap in r²SCAN is typically 20 to 30% too narrow, by our tests."], "structure": {"cell": {"a": 8.217, "b": 8.213, "c": 6.694, "beta": 127.05}, "sites": [["Cd", "4a", 0, 0.1332, 0], ["Si", "4a", 0.0128, 0.38, 0.5], ["As", "4a", 0.1545, 0.1443, 0.7493], ["P", "4a", 0.1121, 0.3991, 0.251]], "relaxed_in": "r²SCAN", "starting_structure": "a calculated one from the Open Quantum Materials Database"}, "values": {"host_band_gap_eV": 1.82, "stable_charges": [0, -1], "transition_levels": [{"charges": "0/-1", "above_valence_band_eV": 0.02, "below_conduction_band_eV": 1.79, "kind": "shallow acceptor"}]}, "ground_state": {"method": "r²SCAN", "program": "our DFT code", "energy_above_hull_meV_per_atom": 3, "magnetic_order": "none"}, "notes_on_the_results": {"notes": ["VASP then ran HSE06 on two of the defect's structures and on the perfect cell, with the atoms held. Those are the states that were stable in r²SCAN or might become so, and the hybrid hasn't tested any other charge. The valence-band top is the perfect cell's highest level, moved by r²SCAN's step from its k-point to the true top, and the gap of 1.8 eV is HSE06's by our DFT code.", "As the Fermi level rises through the gap, the defect's charge goes from 0 to −1. (0/−1) is shallow: no deeper state of its hole was found, and a hydrogen-like model with a calculated band mass of 0.3 free-electron masses binds it by roughly 0.024 eV. No positive state was found to be stable in the gap.", "Counting from the valence-band top, the study from r²SCAN's energies, in the same gap, has (0/−1) shallow, about 0.024 eV from the valence-band top by a hydrogen-like model.", "At a charge of −1, it has 2 P at 2.34 Å and 2 As at 2.42 Å, where Si had 2 P at 2.26 Å and 2 As at 2.36 Å."], "on_the_method": {"known_error": "Only two deep acceptors' levels were checked, which were 0.06 and 0.13 eV deeper than measured."}}, "run_times": {"this_property": ["Our DFT code, r²SCAN single point (8 atoms, 60 k-points): 10 s on 4 vCPUs (AMD EPYC).", "Our DFT code, HSE06 single point with band energies (8 atoms, 80 k-points, bands at 4 k-points): 86 s on 16 vCPUs (AMD EPYC).", "Our DFT code, r²SCAN single point with band energies (8 atoms, 5×5×5 k-mesh, bands at 4 k-points): 13 s on 4 vCPUs (AMD EPYC).", "Our DFT code, r²SCAN DFPT Γ-point phonons, permittivity and Born charges with their ground state (8 atoms, 128 k-points, further k-points of its own for the field's response): 90 s on 16 vCPUs (AMD EPYC).", "pydefect, finite-size charge corrections, 10 runs: 2 to 3 s each on 4 vCPUs (AMD EPYC), summing to 21 s.", "Its runs, timed or not, include those on the perfect crystal, and the semilocal search for the defect's structures."]}}